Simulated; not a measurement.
{"property": "segregation of a dopant, solute or vacancy to a planar fault", "host": "Zr", "host_structure": "hcp", "fault": "I2 stacking fault on (0 0 0 1)", "guest": "Pt on a site of Zr", "series": ["Guests on sites of Zr at the I2 stacking fault on (0 0 0 1) in hcp Zr"], "definition": "A segregation energy is that of the cell with the guest at a site, less that with it at the reference, 11.6 Å from the fault's middle. A negative one means that the fault binds the guest.", "method": "r²SCAN, with plane waves and PAW, in a fixed periodic cell of 120 sites, in which the faults lie 26 Å apart and the guest 11.2 Å from its images. The learned potential PET-MAD, which knows no charge, relaxed 12 starts, with the guest or its neighbours pushed off each site. r²SCAN relaxed every atom, from each ideal site, keeping each start's symmetry. The plane waves faded out smoothly about a cutoff of 570 eV, with Gaussian smearing of 0.2 eV, and energies are taken to zero width. It was relaxed on 3×3×1 k-points, and its energy is on 6×6×2. The DFT code's search for lower electronic states ran on each final structure, on the coarser mesh, and included magnetic ones. PBEsol and RPBE repeated the main sites as single points on r²SCAN's structures, at 330 and 330 eV. The structures were scaled by 0.986 for PBEsol and 1.007 for RPBE, which brings the pure host to that functional's own volume. There is no spin–orbit coupling, and no vibration or temperature. Neighbours are listed out to 3.89 Å, or to 1.22 times the nearest one's distance if that is more.", "known_errors": "No segregation energy has been checked directly. The changes that they imply in an intrinsic fault's energy missed their check against four measured alloys of Cu and Ag, with 5 to 10% of solute: all fell, as measured, but the median error was 75% (8 mJ/m²), and the three of Cu fell too far. Wider or longer cells, or denser k-meshes, moved the energies of ten substitutional solutes in nonmagnetic elemental metals by 0.005 eV (5%) on average, and at most by 0.02. Larger cells weren't tried in compounds. A search with three times the starts and no symmetry changed one of 13 cases drawn at random, none of them an interstitial, by over 0.01 eV. That was Ni in TiN, by 0.06, which can leave its site in several directions. A metal's expansion is an estimate, corrected by the finer mesh's stress and a guessed stiffness, and can differ by 0.05 Å from its relaxed structure's.", "segregation_energy_on_the_site_nearest_the_fault's_middle_eV": {"r2SCAN": -0.045, "PBEsol": 0.022, "RPBE": -0.005}, "agreement": "The methods disagree on the sign. They span 0.067, or 279% of their mean size.", "lowest_site_near_the_fault": {"height_ang": -3.88, "segregation_energy_eV": {"r2SCAN": -0.276, "PBEsol": -0.176, "RPBE": -0.181}}, "sites": [{"height_ang": -1.29, "segregation_energy_eV": {"r2SCAN": -0.045, "PBEsol": 0.022, "RPBE": -0.005}, "r2SCAN": {"without_the_guest": {"stacking": "cubic", "neighbours_ang": "6 Zr at 3.195, 6 Zr at 3.245"}, "neighbours_ang": "1 Zr at 2.967, 2 Zr at 3.032, 2 Zr at 3.053, 2 Zr at 3.133, 2 Zr at 3.235, 2 Zr at 3.303, 1 Zr at 3.313", "move_off_the_site_ang": 0.03, "segregation_on_the_coarser_mesh_eV": -0.09}}, {"height_ang": -3.88, "segregation_energy_eV": {"r2SCAN": -0.276, "PBEsol": -0.176, "RPBE": -0.181}, "r2SCAN": {"without_the_guest": {"stacking": "hexagonal", "neighbours_ang": "6 Zr at 3.195, 6 Zr at 3.245"}, "neighbours_ang": "2 Zr at 2.942, 2 Zr at 3.031, 2 Zr at 3.052, 2 Zr at 3.183, 2 Zr at 3.306, 2 Zr at 3.324", "move_off_the_site_ang": 0.04, "segregation_on_the_coarser_mesh_eV": -0.311}}, {"height_ang": -9.04, "segregation_energy_eV": {"r2SCAN": -0.003}, "r2SCAN": {"without_the_guest": {"stacking": "hexagonal", "neighbours_ang": "6 Zr at 3.185, 6 Zr at 3.245"}, "neighbours_ang": "2 Zr at 3.062, 3 Zr at 3.067, 1 Zr at 3.079, 2 Zr at 3.200, 4 Zr at 3.215", "move_off_the_site_ang": 0.0, "segregation_on_the_coarser_mesh_eV": -0.009}}, {"height_ang": -11.62, "role": "the reference", "stands_at_eV": 0.0, "r2SCAN": {"without_the_guest": {"stacking": "hexagonal", "neighbours_ang": "6 Zr at 3.187, 6 Zr at 3.245"}, "neighbours_ang": "2 Zr at 3.058, 1 Zr at 3.069, 2 Zr at 3.076, 1 Zr at 3.083, 2 Zr at 3.198, 4 Zr at 3.215", "move_off_the_site_ang": 0.01}}], "change_in_the_fault's_energy_for_each_percent_of_those_sites_mJ_per_m2": {"about": "It's an estimate for dilute guests spread at random, with no segregation. One part sums the energies on the 4 atomic planes of Zr nearest the fault, and is uncertain by about 0.4, from the reference alone. The other is from the clean fault's energies in the DFT code under biaxial strains of ±2%, as each per cent changes the lattice by −0.192%, taken as alike along all axes.", "r2SCAN": -12.9, "its_parts": {"from_the_sites": -11.3, "from_the_lattice": -1.6}}, "relaxation_volume_at_the_reference_from_the_cell's_pressure_r2SCAN_ang3": -13.5, "clean_fault_r2SCAN": {"energy_mJ_per_m2": 286, "expansion_along_the_normal_ang": 0.04, "volume_for_each_site_ang3": 23.54}, "perfect_crystal_r2SCAN": {"space_group": "P6_3/mmc (194)", "unstrained_cell_to_which_the_indices_refer": {"a_ang": 3.245, "b_ang": 3.245, "c_ang": 5.155, "alpha": 90.0, "beta": 90.0, "gamma": 120.0}, "bulk_modulus_at_fixed_shape_and_sites_GPa": 95}, "structures_r2SCAN": {"about": "The atoms are those nearest the guest, in Å from it, with z along the fault's normal.", "cell_ang": [[9.734, -5.62, 0.0], [0.0, 11.24, 0.0], [-1.622, -0.937, 25.819]], "at_a_height_of_-1.29_ang": ["Pt 0.000 0.000 0.000", "Zr -1.516 -0.875 -2.396", "Zr 0.034 -1.780 2.455", "Zr -1.524 0.919 2.455", "Zr 1.470 2.675 0.061", "Zr 3.051 -0.064 0.061", "Zr 1.562 -0.931 -2.551", "Zr -0.025 1.819 -2.551", "Zr 1.535 -2.847 -0.020", "Zr -1.698 2.753 -0.020", "Zr -1.707 -2.828 0.024", "Zr -3.303 -0.064 0.024", "Zr 1.673 0.966 2.692", "Zr 3.244 1.873 -2.570", "Zr -0.020 -3.801 -2.596", "Zr -3.302 1.883 -2.596", "Zr -3.280 -1.894 2.658", "Zr 3.313 -1.906 2.620", "Zr 0.006 3.822 2.620", "Zr -0.029 -0.017 -5.085", "Zr -1.566 -0.904 5.120", "Zr 4.748 2.741 0.047", "Zr 1.634 -0.961 5.164", "Zr 4.798 -0.941 -2.521", "Zr -0.015 1.895 5.164", "Zr 1.584 4.625 -2.521", "Zr -1.608 -4.623 2.582", "Zr -4.808 0.919 2.582", "Zr 3.215 -3.760 -2.543", "Zr -1.649 4.665 -2.543"], "at_the_reference": ["Pt 0.000 0.000 0.000", "Zr 1.569 -0.902 2.465", "Zr 0.003 1.810 2.465", "Zr -1.568 -0.905 2.478", "Zr 1.569 -0.902 -2.487", "Zr 0.003 1.809 -2.487", "Zr -1.566 -0.904 -2.497", "Zr -1.530 -2.808 -0.012", "Zr -3.197 0.079 -0.012", "Zr 1.545 -2.818 -0.012", "Zr -1.668 2.747 -0.012", "Zr 1.676 2.743 -0.013", "Zr 3.213 0.080 -0.013", "Zr 0.002 -3.785 2.581", "Zr -3.277 1.894 2.581", "Zr 3.283 1.895 2.581", "Zr 0.003 -3.784 -2.603", "Zr -3.276 1.895 -2.603", "Zr 3.282 1.895 -2.603", "Zr 0.002 0.001 5.032", "Zr 0.005 0.003 -5.063", "Zr -4.836 -0.914 2.550", "Zr -3.210 -3.730 2.550", "Zr 3.215 -3.731 2.554", "Zr -1.624 4.650 2.554", "Zr -4.809 -2.777 -0.012", "Zr 3.216 -3.731 -2.573", "Zr -1.623 4.650 -2.573", "Zr 4.842 -0.915 -2.571", "Zr 1.629 4.651 -2.571"]}, "run_times": ["r²SCAN relaxation of the perfect crystal, in the DFT code (2 atoms): 15 s on 8 vCPUs (AMD EPYC).", "r²SCAN relaxation of a fault, with single points of it and of the perfect crystal, in the DFT code (10 atoms): 122 s on 16 vCPUs (AMD EPYC).", "a search of a guest's sites and forms on the learned potential PET-MAD (120 atoms): 31 s on 16 vCPUs (AMD EPYC).", "r²SCAN runs of the wide cell without a guest, in the DFT code, 2 runs (120 atoms): 317 to 340 s each on 16 vCPUs (AMD EPYC 9755, Intel Xeon).", "r²SCAN relaxation and single point of a guest at one site, in the DFT code, 4 runs (120 atoms): 2,579 to 7,091 s each on 16 vCPUs (AMD EPYC, AMD EPYC 9755, Intel Xeon).", "PBEsol search for the perfect crystal's volume, in the DFT code (2 atoms): 27 s on 8 vCPUs (Intel Xeon).", "PBEsol single points on r²SCAN's structures, in the DFT code, 3 runs (120 atoms): 625 to 1,106 s each on 16 vCPUs (AMD EPYC 9755, Intel Xeon).", "RPBE search for the perfect crystal's volume, in the DFT code (2 atoms): 25 s on 8 vCPUs (Intel Xeon).", "RPBE single points on r²SCAN's structures, in the DFT code, 3 runs (120 atoms): 848 to 861 s each on 16 vCPUs (AMD EPYC 9755, Intel Xeon)."]}